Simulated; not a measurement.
{"formula": "RbBa2NpO5", "space_group": "Immm", "property": "band gap", "method": {"name": "HSE06, without phonons or spin–orbit coupling", "program": "our DFT code", "known_error": "We have no test on such magnets, and in our tests on four magnetic dioxides of actinides HSE06 missed the measured gap by 0.3 eV on average."}, "notes": ["Whether the gap is direct is judged in the zone of the magnetic cell, which is 4 times as large as the crystal's primitive cell and folds its bands.", "Spin–orbit coupling, which is left out, splits a partly filled f shell, and may change this gap markedly.", "The remaining notes are on the crystal's structure and ground state.", "A partly filled 5f shell has several states in r²SCAN, and a calculation can end in one that is up to 0.1 eV per atom above the lowest, with another gap and another ranking of the magnetic orders.", "The ground state's moments on neptunium are the spins alone, without the orbital moments that spin–orbit coupling brings. The real moments on neptunium, and their order, may be quite different, or they may vanish.", "r²SCAN puts the filled 5f levels of neptunium too high and the empty ones too low, so the real gap may be much wider than r²SCAN's, as it was by 1.5 to 2 eV in our tests of three dioxides.", "r²SCAN can choose the wrong magnetic order, or give one to a crystal that really has none."], "caution": "Some of these results are doubtful; see the notes after them.", "structure": {"cell": {"a": 4.423, "b": 6.561, "c": 12.275}, "sites": [["Rb", "2a", 0, 0, 0], ["Ba", "4j", 0.5, 0, 0.2765], ["Np", "2c", 0.5, 0.5, 0], ["O", "2d", 0.5, 0, 0.5], ["O", "8l", 0, 0.2147, 0.3702]], "relaxed_in": "r²SCAN", "starting_structure": "a calculated one from the Alexandria database"}, "values": {"band_gap_eV": 3.01, "gap_type": "direct", "least_direct_gap_eV": 3.01, "band_gap_with_spin_orbit_eV": null}, "ground_state": {"method": "r²SCAN", "program": "our DFT code", "energy_above_hull_meV_per_atom": 12, "band_gap_eV": 1.07, "band_gap_with_spin_orbit_eV": 0.81, "magnetic_order": "antiferromagnetic"}, "repeats": [{"of": "relaxation and ground state", "report": ["Where the record gives no value, any figure that this repeat has for it isn't a value either.", "VASP relaxed RbBa₂NpO₅ again in r²SCAN, from our DFT code's structure but with its own starting spins, with VASP's own PAW files and energies of the elements. Our DFT code's values are in brackets.", "It has space group Immm, with a = 4.419 Å (4.423 Å), b = 6.563 Å (6.561 Å), c = 12.276 Å (12.275 Å), and no atom shifted by more than 0.002 Å within the cell.", "Formation energy: −2.973 eV per atom (−2.949).", "Volume: 19.78 Å³ per atom (19.79).", "Gap in r²SCAN: 1.22 eV (1.07).", "Net moment: 0.00 μB per formula unit (0.00).", "Largest site moment: 1.81 μB (1.82).", "In r²SCAN the two codes' formation energies differed by 0.02 to 0.12 eV per atom in over a third of the compounds of Ce and U to Cm that were tested. The cause may lie in their PAW files, or in f electrons that settle in different orbitals, which neither code searches for.", "Magnetism: undecided, since the lowest states are too close to rank with confidence. One has a net moment of 2.0 μB per formula unit, and the results here are for another, which is antiferromagnetic, with no net moment. Spins are opposed in all of the Np–Np pairs at 4.42 Å. The spins form alternating (110) layers, 3.7 Å apart. The pairs that O bridges at over 140° are Np–O–Np at 4.42 Å (180°), all opposed. The moments within atomic spheres, whose radii are about 0.4 of each atom's shortest bond and so grow with it, are Np ±1.81, O2 ±0.06 μB.", "This is the lowest state found from six collinear starts. On the structure relaxed from parallel spins, rougher runs with fewer k-points give the states these energies in meV per Np, by the share of Np–Np pairs that are opposed: this order (all at 4.42 Å, all at 6.56 Å and half at 7.30 Å), −4.3; parallel, 0; none at 4.42 Å, all at 6.56 Å and half at 7.30 Å, +0.5; none at 4.42 Å, none at 6.56 Å and all at 7.30 Å, +1.3. With the full k-points, and relaxed only where that promised a gain, this state lies 4.9 meV per Np below parallel spins. Relaxing this order promised next to no gain, so its structure is the one to which the parallel start relaxed. The gap depends on the order: in r²SCAN and on the same k-points, the other state, with a net moment of 2.0 μB per formula unit, has a gap that is 0.37 eV narrower. The list leaves out further states, from +6.2 up.", "The gap in HSE06 hasn't been repeated, since VASP can't start from the orbitals that the ground state's state needed."], "run_times": {"this_calculation": ["The learned potential PET-OMat, finite-difference Hessian to precondition DFT's relaxation (9 atoms): 10 s on 4 vCPUs (Intel Xeon)."]}}], "notes_on_the_results": {"notes": ["HSE06's state is the lower of two that were found with the d or f orbitals filled differently, by 79 meV per atom.", "HSE06 with spin–orbit coupling isn't set up here for magnets. The change that the coupling makes in r²SCAN would leave a gap of 2.76 eV, but what it does to this partly filled shell there needn't hold in HSE06.", "The remaining notes are on the crystal's structure and ground state.", "The ground state's band edges weren't searched for again with spin–orbit coupling, so its gap with that may be too wide."]}, "run_times": {"this_property": ["Our DFT code, HSE06 single point with band energies, 2 runs (36 atoms, 15 k-points, bands at 6 k-points, spin-polarised): 15 to 16 min each on 32 vCPUs (Intel Xeon).", "Our DFT code, PBEsol+U single point, 2 runs (36 atoms, 9 k-points, spin-polarised): 24 s to 1.8 min each on 4 vCPUs.", "Our DFT code, PBEsol+U single point (36 atoms, 9 k-points, spin-polarised): 50 s on 16 vCPUs (Intel Xeon).", "Our DFT code, PBEsol+U search for the lowest filling of the orbitals (36 atoms, 9 k-points, spin-polarised, light settings): 10 min on 4 vCPUs (Intel Xeon).", "Together these used 17 vCPU-hours."]}}